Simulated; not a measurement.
{"formula": "AuSeO4", "space_group": "P-1", "property": "lattice thermal conductivity", "of": {"temperature_K": 600}, "method": {"name": "the phonons' Boltzmann equation with three-phonon, four-phonon and isotope scattering, and wave-like tunnelling between branches, on forces from r²SCAN+rVV10", "program": "The DFT code, phono3py 4.13 and FourPhonon 1.3, with our own scripts for the force constants", "known_error": "In our tests near 300 K, some in PBEsol, crystals that were too anharmonic for this method or had imaginary modes came out at 0.3 to 4 times the measured value."}, "notes": ["The crystal is taken as perfectly ordered, and any mixing of its elements on one kind of site, as in a solid solution, would usually lower the conductivity, and greatly if their masses differ widely.", "An element's sites are numbered in the order in which the structure lists them.", "Wavevectors q are in the reciprocal axes of the conventional cell.", "The values leave out spin–orbit coupling."], "caution": "Some of these results are doubtful; see the notes after them.", "values": {"conductivity_W_per_m_K": null}, "structure": {"cell": {"a": 4.874, "b": 5.095, "c": 8.093, "alpha": 91.05, "beta": 99.63, "gamma": 111.78}, "sites": [["Au", "1a", 0, 0, 0], ["Au", "1g", 0, 0.5, 0.5], ["Se", "2i", 0.4284, 0.047, 0.7422], ["O", "2i", 0.2059, 0.7073, 0.7356], ["O", "2i", 0.2014, 0.9048, 0.2142], ["O", "2i", 0.3829, 0.2122, 0.5798], ["O", "2i", 0.3863, 0.2019, 0.9202]], "relaxed_in": "r²SCAN+rVV10", "starting_structure": "a calculated one from the Alexandria database"}, "ground_state": {"method": "r²SCAN+rVV10", "program": "dft", "energy_above_hull_meV_per_atom": 110, "magnetic_order": "none"}, "notes_on_the_results": {"notes": ["The conductivity isn't settled, since the calculation gives its phonons a mean width of 11.8% of their frequencies, which is too wide for the method, whose limit is 8%. That width may be the method's error, since the crystal has stiff bonds, with phonons up to 952 cm⁻¹, and where such bonds swing, as in a molecular ion, this method can overstate four-phonon scattering. Without four-phonon scattering, whose calculated rates are unsure once they are so high, the mean width would be 4.3%. The fitted force constants give no imaginary phonon.", "Much of the heat would pass by tunnelling between modes, which this method overestimates in a crystal of weakly bound layers, chains or molecules. The solution itself came to 0.86 W/(m K), as a mean over directions. That and the figures below may be far off, and count as no values. In our tests, crystals that were too anharmonic mostly came out at 0.4 to 0.9 times their measured conductivities, but CuI at 4 times. The force constants were fitted to the forces in 142 randomly displaced supercells, with Born charges found by perturbation theory with r²SCAN.", "By direction, the solution came to 1.03 W/(m K) along a, 0.52 along b and 0.91 along c, and its principal values are 0.50, 0.82 and 1.26. The lowest lies 13° from b. The lowest isn't settled, since much of it is tunnelling between modes, which this method overestimates across weakly bound layers or chains.", "The heat capacity is 2.48 MJ/(m³ K). In displacements as large as classical thermal motion's, the cubic forces are 24% of the harmonic ones. The strongest bonds set that figure, which says little of a loosely held atom. Over all the modes, most of which carry little heat, the phonons' widths are on average 11.8% of their frequencies, and would be 4.3% without four-phonon scattering. Four-phonon collisions make 49% of the scattering of those that carry the heat.", "Half of the heat is carried by phonons below 40 cm⁻¹, and nine tenths below 216, in a spectrum that reaches 952 and whose widest gap runs from 818 to 939. Half is carried by free paths of over 1.8 nm, in modes that hold 2.6% of the heat capacity. Half is carried by phonons that are faster than 1.6 km/s, and half by those that live longer than 1.2 ps. These medians follow whichever modes still carry the heat, so more scattering can raise them.", "By frequency, in steps of 50 cm⁻¹ from zero, the shares of the heat are 58, 21, 6, 3, 4, 2, 1, 0 and 1%, with 4% above 450. By branch, counted from the lowest at each wavevector, the first 6 carry 17, 23, 18, 4, 6 and 6%, and the other 30 together 26%.", "These are the 8 modes with the largest shares of the heat on this mesh of 693 wavevectors, each with its number of equivalent wavevectors, its frequency, speed and lifetime, and their joint share: branch 2 at q = (1/11, 0, 0), ×2, 15 cm⁻¹, 2.2 km/s, 13 ps, 1.8%; branch 3 at q = (0, 1/9, 0), ×2, 18 cm⁻¹, 2.7 km/s, 7.4 ps, 1.8%; branch 2 at q = (0, 0, 1/7), ×2, 10 cm⁻¹, 2.3 km/s, 11 ps, 1.4%; branch 2 at q = (1/11, −1/9, 0), ×2, 13 cm⁻¹, 1.6 km/s, 16 ps, 1.3%; branch 3 at q = (0, 0, 1/7), ×2, 16 cm⁻¹, 3.0 km/s, 5.6 ps, 1.3%; branch 3 at q = (1/11, 0, 0), ×2, 22 cm⁻¹, 3.4 km/s, 3.6 ps, 1.2%; branch 3 at q = (1/11, 0, −1/7), ×2, 26 cm⁻¹, 3.0 km/s, 4.3 ps, 1.1%; branch 1 at q = (0, 1/9, 0), ×2, 8 cm⁻¹, 1.7 km/s, 9.9 ps, 1.0%. The modes nearest Γ also stand for the longer waves that the mesh misses, so their shares, and those of the lowest frequencies, depend on the mesh. The four-phonon rates are sampled at random, so the lifetime and share of a mode that is scattered mostly that way can be far off.", "It would be 67% higher without four-phonon scattering, the same with one isotope of each element, and the same by relaxation times, which treat every collision as resisting the flow. Tunnelling between modes gives 53% of it, or 0.45 W/(m K), which is left out of the shares of the heat above. Our own correction for the longest sound waves, which phono3py's mesh samples poorly, gives 4% of the conductivity. In grains of 100 nm, whose walls scatter every phonon, it is 0.84 W/(m K), or 98% as much. That includes 0.45 W/(m K) of tunnelling, which was calculated again with the walls' scattering added to the modes' widths. Of the heat in those grains, tunnelling aside, half is carried below 43 cm⁻¹ and nine tenths below 225, and the lowest three branches carry 56%. Tunnelling isn't calculated again for the mean values without four-phonon scattering and with one isotope of each element, but is held at 0.45 W/(m K).", "By the fitted force constants, the lowest optical mode at Γ is 50 cm⁻¹, with 77% of its kinetic energy on Au (49% on Au2 and 28% on Au1) and 20% on O; and the lowest mode of the waves that double the cell, at q = (1/2, 1/2, 0), is 16 cm⁻¹, with 38% of its kinetic energy on Au (38% on Au2), 33% on O (17% on O2) and 29% on Se. Under 40 cm⁻¹ the fit can be off by tens of cm⁻¹, and can hide a weak instability. A mode can be low because its atoms are heavy, so these shares needn't show which atom is held most loosely.", "At 600 K its phonons are strongly damped. Heat then also shifts their frequencies, which is left out, and can change the value by a third or more. The widths and the four-phonon share may be too high, and the conductivity too low, since the crystal has stiff bonds, with phonons up to 952 cm⁻¹, and where such bonds swing, as in a molecular ion, this method can overstate four-phonon scattering.", "Its harmonic spectrum, by frozen waves, leaves it unsettled whether any mode is imaginary.", "The remaining notes are on the crystal's structure and ground state.", "In r²SCAN+rVV10, a gap as narrow as this crystal's is often half the real one, or less."]}, "run_times": {"this_property": ["Drawing of randomly displaced supercells: 1 s on 4 vCPUs (AMD EPYC).", "r²SCAN+rVV10 single point, 146 runs: from 8 s (36 atoms, 3×3×3 k-mesh) to 1.8 min (60 atoms, 30 k-points) on 16 vCPUs, summing to 71 min.", "r²SCAN DFPT permittivity and Born charges with their ground state (12 atoms, 224 k-points, further k-points of its own for the field's response): 2.6 min on 16 vCPUs (Intel Xeon).", "phono3py and FourPhonon, phonon Boltzmann transport with three-phonon scattering and randomly sampled four-phonon processes, after a fit of force constants to given forces (12 atoms, 693 three-phonon q-points): 7.7 min on 16 vCPUs (Intel Xeon).", "Together these used 22 vCPU-hours."]}}